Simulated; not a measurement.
{"formula": "ZrRhGe", "space_group": "P-62m", "property": "optical response and colour of a metal", "method": {"name": "r²SCAN", "program": "dft", "known_error": "In our tests on 21 metals, its reflectance near 633 nm missed the measured one by 4 percentage points in the median, but by 19 to 28 in copper, TiN and AuAl₂, and in an earlier test by 38 in VN."}, "notes": ["The spectrum is that of independent particles, without local fields or spin–orbit coupling. The free electrons' damping isn't calculated, but taken as 0.1 eV. The transitions between bands are smeared by 0.1 eV, and their lifetimes, which would smooth peaks and dips, are left out.", "A reflectance is a flat surface's at normal incidence, and the colour is that of its mirror reflection in daylight. They and ε are means over polarisations. The film is free-standing and has that mean ε, and the sunlight is AM1.5G. The sphere is far smaller than the wavelength, and a value for a range is a mean over photon energy. The dip is the lowest clear local minimum from 390 to 750 nm, and its place is only rough.", "The lowest plasmon is taken as the first energy at which ε₁ rises through zero with an ε₂ under 2, or under 5 if that zero is sharp. The strongest peak of energy loss can lie far higher. Over 8 eV ε₁ often grazes zero, so the plasmon can be many eV wide, and another zero could have counted. Its energy hasn't been tested against measurement."], "caution": "Some of these results are doubtful; see the notes after them.", "structure": {"cell": {"a": 6.999, "c": 3.596}, "sites": [["Zr", "3f", 0.3956, 0, 0], ["Rh", "1a", 0, 0, 0], ["Rh", "2d", "1/3", "2/3", 0.5], ["Ge", "3g", 0.7356, 0, 0.5]], "relaxed_in": "r²SCAN", "starting_structure": "a calculated one from the Open Quantum Materials Database"}, "values": {"unscreened_plasma_energy_of_free_electrons_eV": 2.72, "least_unscreened_plasma_energy_over_polarisations_eV": 0.91, "polarisation_of_plasmon_and_onset": "along c", "lowest_plasmon_eV": 16.92, "interband_onset_eV": null, "reflectance_percent": {"450 nm": 52, "550 nm": 51, "633 nm": 48, "650 nm": 49}, "permittivity_at_633_nm": {"ε1": 13, "ε2": 19}, "dip_in_reflectance": {"wavelength_nm": 610, "reflectance_percent": 46}, "interband_ε2": {"0.5 eV": 1.1, "0.75 eV": 7.1, "1 eV": 19, "1.25 eV": 25, "1.5 eV": 26, "2 eV": 18, "3 eV": 23, "5 eV": 13}, "colour_CIELAB": {"L*": 76, "a*": -2, "b*": -3, "C*": 3}, "sunlight_absorbed_by_an_opaque_piece_percent": 48, "daylight_through_a_10_nm_film_percent": 19, "width_of_hyperbolic_range_eV": 0.34, "absorption_of_a_small_sphere_in_water_um2_per_um3": {"400 to 700 nm": 8.4, "700 to 1350 nm": 3.2}, "mean_interband_ε2_from_800_to_2500_nm": 17}, "ground_state": {"method": "r²SCAN", "program": "dft", "energy_above_hull_meV_per_atom": 89, "magnetic_order": "none"}, "notes_on_the_results": {"notes": ["The free electrons' plasma energy is 2.72 eV (0.9 across c and 4.5 along c). The plasmon is given for light polarised along c, where the crystal conducts best. That polarisation's ε₁ first rises through zero at 0.75 eV, but with an ε₂ of 13 that is too damped to count as a plasmon. The lowest zero that is sharp, or has little loss, is the plasmon at 16.92 eV.", "Up to 8 eV, the mean ε₂ of the transitions between bands has local peaks of 28 at 1.4 eV and 24 at 2.8 eV. For light polarised along c, the ε₂ of the transitions between bands is already over 1 at 0.3 eV, the lowest energy that is looked at, so no onset is given. A clear window, in which it stays under 1 just above the plasmon, is looked for only where the plasmon lies under 5 eV.", "At 633 nm, depending on the polarisation, it reflects 50% across c and 43% along c, a contrast of 7 points.", "Between 0.5 and 5 eV, a small sphere of it in water absorbs with its most prominent peak at 1.96 eV, where its cross-section for each volume is 6.9 μm² per μm³ and ε is 6.5 + 14i for the polarisation that absorbs most. By 5 eV that cross-section has risen further, to 42. The sphere's plasmon needs ε₁ near −3.5 and a small ε₂.", "From 0.3 eV, the lowest energy that is looked at, to 0.64 eV the crystal is hyperbolic: ε₁ is negative for one polarisation and positive for another, and in both larger in size than ε₂. The loss matters least at 0.42 eV, where ε is 29 + 1.5i across c and −79 + 28i along c. Its upper end is set by the negative ε₁, and just beyond it ε is −12 + 13i along c.", "Its free electrons move almost only along one direction. Such a metal often opens a gap by a Peierls distortion, which needs a larger cell or less symmetry than the relaxation allows.", "The remaining notes are on the crystal's structure and ground state.", "The crystal lies 89 meV per atom above another structure of this formula, one from the Materials Project in space group Pnma."]}, "run_times": {"this_property": ["r²SCAN single point with independent-particle optics (9 atoms, 588 k-points, 142 bands, k·p interpolation between the k-points): 2.4 min on 4 vCPUs (Intel Xeon)."]}}